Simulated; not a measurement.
{"formula": "K2LiAlCl6", "space_group": "Fm-3m", "property": "Bader charges", "method": {"name": "r²SCAN, with Bader's analysis of the density", "program": "our DFT code", "known_error": "In our tests on over 100 crystals, our DFT code's and VASP's mean charges of an element differed by 0.01 e in the median, and by about 0.3 e at most, in perchlorates, where our DFT code's match a calculation with all the electrons."}, "notes": ["A Bader charge is not an oxidation state: in a salt it's usually smaller, and in an alloy it also counts how the atoms share the space.", "Our own script averages the atoms' charges, and gives any maximum of the density on a bond between two like atoms of a non-metal or metalloid to those atoms.", "The remaining notes are on the crystal's structure and ground state.", "The gap of a halide in r²SCAN is typically 25 to 35% too narrow, by our tests."], "values": {"mean_charges_e": {"K": 0.89, "Li": 0.92, "Al": 2.48, "Cl": -0.86}, "mean_basin_volumes_Å3": {"K": 21.5, "Li": 3.7, "Al": 4.2, "Cl": 30.1}}, "structure": {"cell": {"a": 9.75}, "sites": [["K", "8c", 0.25, 0.25, 0.25], ["Li", "4a", 0, 0, 0], ["Al", "4b", 0.5, 0.5, 0.5], ["Cl", "24e", 0.2613, 0, 0]], "relaxed_in": "r²SCAN", "starting_structure": "a calculated one from the Alexandria database"}, "ground_state": {"method": "r²SCAN", "program": "our DFT code", "energy_above_hull_meV_per_atom": 36, "magnetic_order": "none"}, "run_times": {"this_property": ["Our DFT code, r²SCAN single point with Bader charges (10 atoms, 6×6×6 k-mesh): 8 s on 4 vCPUs (Intel Xeon)."]}}